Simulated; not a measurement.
{"formula": "Mg4Hf", "space_group": "I4/mmm", "property": "electric field gradients and quadrupole couplings", "method": {"name": "r²SCAN", "program": "dft", "known_error": "In our tests on 74 crystals, 83 quadrupole couplings of various elements lay typically 10% from the measured ones, and within 25% four times in five, though small ones can be far off."}, "notes": ["The gradients are for atoms at rest. Vzz is the tensor's principal value of largest size. A coupling is the size of eQVzz/h, for the isotope's tabulated quadrupole moment Q (Stone, IAEA, INDC(NDS)-0833, 2021). A site's number counts its element's sites in the structure's order.", "Spin–orbit coupling is left out, which can move the gradients at and beside Hf. In our tests it moved some heavy elements' by next to nothing, and Bi's in Bi₂Se₃ by over half."], "caution": "Some of these results are doubtful; see the notes after them.", "values": {"sites": {"Mg1": {"Vzz_1e21_V_per_m2": 0.16, "asymmetry": 0.0, "Vzz_axis": "along c", "isotope": "25Mg", "quadrupole_coupling_size_MHz": 0.767, "highest_NQR_line_MHz": 0.23}, "Mg2": {"Vzz_1e21_V_per_m2": -0.12, "asymmetry": 0.0, "Vzz_axis": "along c", "isotope": "25Mg", "quadrupole_coupling_size_MHz": 0.577, "highest_NQR_line_MHz": 0.173}, "Hf": {"Vzz_1e21_V_per_m2": 14.6, "asymmetry": 0.0, "isotope": "177Hf", "quadrupole_coupling_size_MHz": 1191, "highest_NQR_line_MHz": 255}}}, "structure": {"cell": {"a": 3.159, "c": 22.021}, "sites": [["Mg", "4e", 0, 0, 0.2001], ["Mg", "4e", 0, 0, 0.4006], ["Hf", "2a", 0, 0, 0]], "relaxed_in": "r²SCAN", "starting_structure": "a calculated one from the Alexandria database"}, "ground_state": {"method": "r²SCAN", "program": "dft", "energy_above_hull_meV_per_atom": 56, "magnetic_order": "none"}, "notes_on_the_results": {"notes": ["At Hf, a coarser mesh of k-points may change the gradient by up to a quarter, or by 0.04 × 10²¹ V/m² where it is small."]}, "run_times": {"this_property": ["r²SCAN single point with electric field gradients, 2 runs (5 atoms): 7 s (1,600 k-points) and 31 s (3,888 k-points) on 4 vCPUs."]}}